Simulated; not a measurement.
{"formula": "YBiIr2O7", "space_group": "Fd-3m", "property": "random alloy", "of": {"alloy": "(Y1-xBix)2Ir2O7", "x": 0.5}, "method": {"name": "r²SCAN on a special quasirandom cell of 88 atoms, at 0 K and without the entropy of mixing", "program": "The DFT code, and icet 4.0 for the arrangement", "known_error": "We have no test on such alloys, and in our tests on eight alloys of two metals, the mixing energy missed the measured or fitted one by 17 meV per atom on average, and by 48 in Cu–Au."}, "notes": ["In our tests on metals, r²SCAN made strong magnets' moments 14% too large on average, and gave moments to many that have no magnetic order, which can also shift a mixing energy.", "Without a U, r²SCAN's gap in a compound with moments on an open d shell can be several times too narrow, or missing.", "Spin–orbit coupling is left out, though it is strong on Ir, and can change or remove the moments, and with them the order and any gap.", "The distances are means over each shared site's 8 nearest atoms."], "values": {"mixing_energy_meV_per_atom": -7.5, "interaction_parameter_eV_per_shared_site": -0.165, "formation_energy_eV_per_atom": -1.714, "net_spin_moment_μB_per_atom": 0.02, "mean_sizes_of_spin_moments_in_atomic_spheres_μB": {"Ir": 0.07}, "density_g_per_cm3": 9.84, "volume_Å3_per_atom": 12.19, "volume_above_vegards_law_percent": -0.4, "mean_nearest_neighbour_distances_Å": {"Y–O": 2.38, "Bi–O": 2.44}}, "structure": {"origin_choice": 2, "cell": {"a": 10.236}, "sites": [[{"Y": 0.5, "Bi": 0.5}, "16c", 0, 0, 0], ["Ir", "16d", 0.5, 0.5, 0.5], ["O", "8a", 0.125, 0.125, 0.125], ["O", "48f", 0.4156, 0.125, 0.125]], "relaxed_in": "r²SCAN", "starting_structure": "one between the relaxed Y2Ir2O7 and Bi2Ir2O7, both begun in the structure of Y2Ir2O7, which is a calculated one from the Materials Project"}, "ground_state": {"method": "r²SCAN", "program": "dft", "energy_above_hull_meV_per_atom": 0}, "notes_on_the_results": {"notes": ["The mixing energy takes the end members on the cell's own k-points, and would be −7.8 meV per atom with them on their usual meshes. In our tests on small cells of metals, the k-points left errors of up to 4 meV per atom in the mixing energy.", "The cell's spins were started in the ferromagnetic order that was found for Y2Ir2O7. No other start was tried, so a lower state may exist, and a real alloy's spins may be disordered. The mixing energy is taken from each end member's own lowest state, which for Bi2Ir2O7 has no moments.", "The structure is the supercell's average, in Y2Ir2O7's symmetry, and the atoms lie up to 0.08 Å from its sites. A learned potential took the relaxation's first steps, and DFT finished it.", "The formation energy is relative to rhombohedral Bi, hcp Y (ferromagnetic in r²SCAN, unlike the real metal; the moments lower that metal by about 40 meV per Y atom), fcc Ir and O₂ molecules."]}, "run_times": {"this_property": ["r²SCAN single point, 4 runs (22 atoms): from 8 s (5×5×5 k-mesh, light settings) to 16 s (4×4×4 k-mesh, spin-polarised) on 4 vCPUs (AMD EPYC), summing to 50 s.", "r²SCAN single point, 6 runs (spin-polarised): from 9 s (22 atoms, 7×7×7 k-mesh) to 1.7 min (44 atoms, 216 k-points) on 16 vCPUs, summing to 3.2 min.", "r²SCAN relaxation, 2 runs (spin-polarised): 10 s (22 atoms, 6×6×6 k-mesh, 5 steps) and 45 s (44 atoms, 72 k-points, 6 steps) on 16 vCPUs (AMD EPYC).", "r²SCAN single point with band energies, 2 runs (22 atoms, 432 k-points, spin-polarised): 8 s (bands at 12 k-points) and 15 s (bands at 47 k-points) on 16 vCPUs (AMD EPYC).", "r²SCAN single point with density of states (22 atoms, 4×4×4 k-mesh, 8×8×8 k-mesh for the density of states, spin-polarised): 8 s on 16 vCPUs (AMD EPYC).", "r²SCAN+SOC single point with density of states (22 atoms, 4×4×4 k-mesh, 8×8×8 k-mesh for the density of states): 2.2 min on 16 vCPUs (AMD EPYC).", "The learned potential PET-MAD, first guess at the structure, which DFT may not use (22 atoms): 11 s on 4 vCPUs (AMD EPYC).", "r²SCAN single point, 9 runs (22 atoms): from 8 s (5×5×5 k-mesh, light settings) to 60 s (400 k-points) on 4 vCPUs (AMD EPYC), summing to 2.7 min.", "r²SCAN single point, 5 runs (spin-polarised): from 11 s (22 atoms, 5×5×5 k-mesh, light settings) to 11 min (88 atoms, 100 k-points) on 16 vCPUs, summing to 13 min.", "r²SCAN relaxation, 8 runs (spin-polarised): from 7 s (22 atoms, 4×4×4 k-mesh, 2 steps) to 11 min (88 atoms, 45 k-points, 5 steps) on 16 vCPUs, summing to 22 min.", "r²SCAN single point with band energies (22 atoms, 6×6×6 k-mesh, bands at 47 k-points): 11 s on 16 vCPUs (AMD EPYC).", "The learned potential PET-OMat, relaxations of the shaken end members, with the choice of their supercell (88 atoms): 42 s on 4 vCPUs (AMD EPYC).", "icet and the learned potential PET-OMat, search for a special quasirandom structure, and its relaxation to start DFT from (88 atoms): 52 s on 4 vCPUs (AMD EPYC).", "Together these used 12 vCPU-hours.", "Of these, the runs added for a random alloy's supercell (methods run: r²SCAN, a learned potential) used 11 vCPU-hours.", "A calculation may also rest on runs that weren't added for it.", "Its runs, timed or not, include those on its pure end members."]}}